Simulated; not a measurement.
{"formula": "Nb6VRu", "space_group": "I4/mmm", "property": "Bader charges", "method": {"name": "r²SCAN, with Bader's analysis of the density", "program": "our DFT code", "known_error": "In our tests on over 100 crystals, our DFT code's and VASP's mean charges of an element differed by 0.01 e in the median, and by about 0.3 e at most, in perchlorates, where our DFT code's match a calculation with all the electrons."}, "notes": ["Sites are numbered by element in the order of the structure's list, and are given only where an element's atoms differ by 0.05 e or more.", "A Bader charge is not an oxidation state: in a salt it's usually smaller, and in an alloy it also counts how the atoms share the space.", "Our own script averages the atoms' charges, and gives any maximum of the density on a bond between two like atoms of a non-metal or metalloid to those atoms.", "Electrons between the atoms, as in an electride, count as an atom's unless the density has a maximum there.", "The remaining notes are on the crystal's structure and ground state.", "r²SCAN can give a metal moments that are too large, or that the real one lacks, and can choose the wrong order."], "caution": "The crystal's structure or ground state is in some doubt; see the notes after the results.", "structure": {"cell": {"a": 4.562, "c": 12.941}, "sites": [["Nb", "4e", 0, 0, 0.2457], ["Nb", "8g", 0, 0.5, 0.1207], ["V", "2a", 0, 0, 0], ["Ru", "2b", 0, 0, 0.5]], "relaxed_in": "r²SCAN", "starting_structure": "a calculated one from the Alexandria database"}, "values": {"mean_charges_e": {"Nb": 0.2, "V": 0.35, "Ru": -1.55}, "charges_of_unlike_sites_e": {"Nb1": -0.01, "Nb2": 0.31}, "mean_basin_volumes_Å3": {"Nb": 16.8, "V": 12.8, "Ru": 20.9}}, "ground_state": {"method": "r²SCAN", "program": "our DFT code", "energy_above_hull_meV_per_atom": 32, "magnetic_order": "antiferromagnetic", "kind_of_order_is_decided_in_this_method": false}, "notes_on_the_results": {"notes": ["The remaining notes are on the crystal's structure and ground state.", "The magnetic order is undecided, since the lowest states are too close to rank with confidence."]}, "run_times": {"this_property": ["Our DFT code, r²SCAN single point with Bader charges (16 atoms, 400 k-points, spin-polarised): 71 s on 16 vCPUs (Intel Xeon)."]}}